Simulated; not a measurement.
{"formula": "SrSn3I8", "space_group": "R-3m", "property": "one free layer's structure and bands, and the energy to peel it off the crystal", "method": {"name": "r²SCAN+rVV10, with HSE06 for the gap that is marked so", "program": "dft", "known_error": "In our tests its exfoliation energies lay within the wide scatter of measurements for three crystals and 35% under the one measurement for a fourth, the gaps of 11 monolayers were on average a fifth narrower than tunnelling spectra give on a substrate (which itself narrows them), and the ionisation energies of three dichalcogenides were within 0.15 eV of the usual values on a substrate, so that with the narrow gaps their affinities came out 0.4 to 0.6 eV too large, while wide-gap BN's ionisation energy was 1.5 eV too small. Those tests were all without HSE06."}, "notes": ["The layer's other figures leave out spin–orbit coupling.", "The shortest contact between the crystal's layers is I–I.", "The layer was relaxed with about 14 Å of vacuum between its images, keeping its symmetry, and wasn't tested for distortions or unstable vibrations. Its cell is converged to about 0.3% by its stress, with any steps made between relaxations in fixed cells.", "The space group and the ground state are the bulk crystal's, as are the sizes of the errors in the later notes, though their warnings about the method hold for the layer too.", "The remaining notes are on the crystal's structure and ground state.", "The gap of a halide in r²SCAN+rVV10 is typically 25 to 35% too narrow, by our tests.", "With spin–orbit coupling a gap in r²SCAN+rVV10 is usually too narrow, so it needn't be nearer the real one than the gap without."], "caution": "Some of these results are doubtful; see the notes after them.", "structure": {"free_layer": {"layer_group_in_its_standard_setting": "p-3m1", "cell": {"a": 9.108, "b": 9.108, "gamma": 120.0}, "columns": ["element", "x", "y", "height_Å"], "atoms": [["Sr", 0.0, 0.0, 0.0], ["Sn", 0.0, 0.5, 0.0], ["Sn", 0.5, 0.0, 0.0], ["Sn", 0.5, 0.5, 0.0], ["I", 0.1703, 0.3406, -1.846], ["I", 0.1703, 0.8297, -1.846], ["I", 0.6594, 0.8297, -1.846], ["I", 0.6667, 0.3333, -1.826], ["I", 0.3333, 0.6667, 1.826], ["I", 0.3406, 0.1703, 1.846], ["I", 0.8297, 0.1703, 1.846], ["I", 0.8297, 0.6594, 1.846]], "relaxed_in": "r²SCAN+rVV10"}, "bulk_crystal": {"cell": {"a": 9.108, "c": 21.103}, "sites": [["Sr", "3a", 0, 0, 0], ["Sn", "9e", 0.5, 0, 0], ["I", "6c", 0, 0, 0.2466], ["I", "18h", 0.1631, 0.8369, 0.5795]], "relaxed_in": "r²SCAN+rVV10", "starting_structure": "a guess, made by putting other elements into another crystal's structure, and relaxing or resizing it with learned potentials"}}, "values": {"exfoliation_energy_meV_per_Å2": 10.9, "exfoliation_energy_meV_per_atom": 65, "exfoliation_energy_from_a_better_stacking_meV_per_Å2": 11.1, "layer_band_gap_eV": 2.53, "layer_gap_is_direct": false, "layer_least_direct_gap_eV": 2.95, "layer_valence_top_at": "a point 0.9 of the way from Γ to K", "layer_conduction_bottom_at": "Γ", "layer_band_gap_hse06_eV": 2.9, "layer_band_gap_with_spin_orbit_eV": 2.38, "layer_ionisation_energy_eV": 6.17, "layer_electron_affinity_eV": 3.64, "layer_magnetic_order": "none", "layer_thickness_between_outermost_nuclei_Å": 3.69, "layer_strain_when_freed_percent": 0.0, "layer_spacing_in_the_crystal_Å": 7.03, "shortest_contact_between_layers_Å": 4.23}, "ground_state": {"method": "r²SCAN+rVV10", "program": "dft", "energy_above_hull_meV_per_atom": 7, "magnetic_order": "none"}, "notes_on_the_results": {"notes": ["By an estimate from runs of rigid layers, the crystal would gain 0.2 meV/Å² by sliding its layers to another stacking.", "Where the edges lie is less sure than the gap, since other valleys may come close.", "In HSE06, by the DFT code, at the same positions and without spin–orbit coupling, the layer's gap is 2.90 eV, indirect by 0.44 eV. The crystal's gap in HSE06 is 2.65 eV.", "In the DFT code's r²SCAN+rVV10, the layer's gap is 2.38 eV with spin–orbit coupling and 2.53 eV without."]}, "run_times": {"this_property": ["r²SCAN+rVV10 single point, 8 runs (12 atoms): from 16 s (9 k-points, cell with vacuum) to 32 s (36 k-points) on 4 vCPUs (Intel Xeon), summing to 3.1 min.", "r²SCAN+rVV10 single point (12 atoms, 36 k-points): 13 s on 16 vCPUs (Intel Xeon).", "r²SCAN+rVV10 relaxation in a fixed cell (12 atoms, 9 k-points, cell with vacuum, 4 steps): 16 s on 16 vCPUs (Intel Xeon).", "r²SCAN+rVV10 single point with band energies, 6 runs (12 atoms, 9 k-points, cell with vacuum): from 30 s (bands at 44 k-points) to 64 s (bands at 84 k-points) on 16 vCPUs (Intel Xeon), summing to 5.0 min.", "HSE06 single point with band energies (12 atoms, 9 k-points, bands at 3 k-points, cell with vacuum): 48 s on 32 vCPUs (Intel Xeon).", "HSE06 single point with band energies (12 atoms, 3×3×3 k-mesh, bands at 5 k-points): 66 s on 16 vCPUs (Intel Xeon).", "r²SCAN+rVV10+SOC single point with band energies, 2 runs (12 atoms, 9 k-points, cell with vacuum): 34 s (with a search for the band edges over many further k-points) and 47 s (bands at 12 k-points) on 16 vCPUs (Intel Xeon).", "Together these used 2.8 vCPU-hours."]}}